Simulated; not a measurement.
{"property": "capture of carriers at a defect's level", "host": "Hf₀.₅Zr₀.₅O₂ in hafnia's polar orthorhombic form, with Hf and Zr in alternate (001) planes", "formula": "HfZrO4", "space_group": "Pc", "defect": "La on a site of Zr next to Ta on a site of Hf", "symbol": "La_Zr–Ta_Hf", "level": "(+1/0)", "series": ["Capture at the levels of La_Zr–Ta_Hf in Hf₀.₅Zr₀.₅O₂ in hafnia's polar orthorhombic form, with Hf and Zr in alternate (001) planes", "Capture at the (+1/0) level of La_Zr in Hf₀.₅Zr₀.₅O₂ in hafnia's polar orthorhombic form, with Hf and Zr in alternate (001) planes, alone and with a neighbouring defect", "Capture at the (+1/0) level of Ta_Hf in Hf₀.₅Zr₀.₅O₂ in hafnia's polar orthorhombic form, with Hf and Zr in alternate (001) planes, alone and with a neighbouring defect"], "method": "Every value is calculated by DFT, and not measured, in our plane-wave PAW DFT code. Each is under its method's name: the screened hybrid HSE06; DD-r²SCAN, which is r²SCAN with a share of 1/ε∞ = 0.205 of unscreened exact exchange; the middle-range hybrid HISS; or plain r²SCAN, whose gap is too narrow. The cell has 144 sites, on r²SCAN's lattice, with one mean-value k-point and smooth cutoffs centred on 510 eV (HSE06 and HISS) and 540 eV (DD-r²SCAN and r²SCAN). Each charge's start came from a search of many sites, shapes and spins in r²SCAN and HSE06, on an earlier build. HSE06 relaxed those starts. To find two states that a downhill path joins, one charge's structure is then given the other charge and relaxed. Each method relaxed both states at those spins, and followed each along the line through the minima, with closed shells kept unpolarised. Lower electronic states were searched for at both minima's structures, and not at the other points. The points take a looser SCF tolerance than the default, which moved a test's energy by under 0.2 meV. Where the carrier leaves its orbital on the defect, the difference of the two curves is extended as a straight line. Levels have Kumagai and Oba's correction (Phys. Rev. B 89, 195205), and count from that method's own band edges. The ions beyond the cell are added, as a second vibration that a point charge displaces, to the relaxation energies, Huang–Rhys factors, light, barriers and cross-sections. Cross-sections follow Alkauskas, Yan and Van de Walle (Phys. Rev. B 90, 075202), on each method's anharmonic curves. All take HSE06's electron–phonon coupling with the bands within 26 meV of the edge, uncorrected for the cell's charge, and a point charge's Sommerfeld factor at HSE06's harmonic mean mass. That analysis is by our own code. There is no spin–orbit coupling, dispersion term, vibrational entropy or narrowing of the gap by vibrations.", "lab_check": {"result": "This kind missed most of the marks that were set before it was compared with measurements. Only its levels passed. The figures are HSE06's, mostly for Si, Ge and GaN, and no gate oxide or silicon nitride was checked.", "levels": "Passed in HSE06 and DD-r²SCAN, and missed in the other two. 55 of 57 were found, and missed by 0.13 eV on average (10% of the gap), and by up to 0.67. DD-r²SCAN's missed by 0.13, HISS's by 0.18 and r²SCAN's by 0.28. Differences within a host missed by 0.14 eV, which is 90% of their mean size, though those over 0.2 eV had the right sign in 93% of pairs. The only three in oxides (Ga₂O₃ and ZnO) were all about 0.4 eV too shallow (34 to 71% of their depth). HSE06's gaps of GaN and AlN are 8% too narrow, and the other hybrids' 5 to 16% too wide. Oxides' gaps may be further off.", "relaxation_energies": "Missed. 20 were too large by 0.17 eV on average (53% of the measured mean), as an offset and not a factor, and the other hybrids' were larger still. In GaN about 0.07 eV of that comes from how the measured ones are defined. Changes within a host were good to 28%, and those over 0.1 eV had the right sign in 96% of pairs. Ten phonon energies were 37% too low, largely as they leave out the ions beyond the cell.", "light": "Missed. All 16 energies were too low, by 0.45 eV on average (17%; DD-r²SCAN's missed by 12% and HISS's by 11%) and by up to 1.3 in ZnO, though changes over 0.2 eV within a host all had the right sign. Ten widths in GaN were within 11% on average, but their order was unreliable.", "cross_sections": "Missed badly. 30 of 44 got a value. The 16 that release under three times their relaxation energy were off by a median factor of 10, and by up to 10⁵. The other 14 were off by a median factor of about 6,000, and by up to 10¹⁰ or more, nearly all too low, as were all 7 at attractive centres.", "barriers": "Missed. The cross-sections' own had a value for only 11, which missed by 0.02 eV on average, or as much as their size. Of the 16 classical barriers on the curves, 8 were under 0.1 eV, and the rest were 0.12 to 2.3 eV. So a high barrier or a small cross-section here doesn't show that the real capture is slow."}, "known_error": "A random sample, of 69 levels of 25 defects, was repeated in HSE06 in a cell about twice as large, at one k-point. In gaps over 2 eV the levels moved by 0.3% of the gap on average, the relaxation energies by 1.5% of their mean and the barriers by 5% of theirs. In narrower gaps those were 1.3%, 7% and 27%, the last mostly in a few cases. Cross-sections typically moved under twofold, but at worst by over 10⁵ (in Ge). By the later, fuller set of those repeats, about one in nine distances between the minima, and one in seven Huang–Rhys factors, moved by 10% or more. Searching 26 crossings in all coordinates changed their barriers by about 20% of their mean, and lowered 5 by over 0.1 eV. In a small cell, VASP's HSE06 repeated 172 sums of the two relaxation energies to 0.3% of their mean in the wider gaps, and to 0.5% in the narrower. In one more it ended in another electronic state, and was 55% higher. A barrier that rests on an extended curve is rough. Searching 61 defects again, with three times the random moves, found a lower state at 7 of their 183 stable charges (4%).", "definitions": "Q is the mass-weighted distance along the straight line from the higher charge's minimum (x = 0) to the lower's (x = 1). A charge's relaxation energy is its energy at the other's structure above its own minimum. Its phonon energy is from the cell's curvature along Q about that minimum, and its Huang–Rhys factor counts the phonons in its relaxation. A barrier on the curves is the least classical energy at which the two states meet, with the carrier at its band's edge. Tunnelling or a crossing off the line can make a real activation energy far lower, and a repulsive centre's field adds to it. Marcus's is (released − λ)²/4λ, for the mean relaxation energy λ, where the two are within twofold. A capture is inverted if it releases more than the final charge's relaxation energy. Light's energies are vertical ones, between the level and that band's edge. They're given where they lie in the gap and both charges keep the carrier on the defect, and don't show that it glows. A width is at half height, for a Gaussian. It takes one vibration along the line for all those in the cell, and so is narrower than they would give wherever soft and stiff ones both take part. A cross-section is for direct capture by many phonons alone, into one final structure, and is the coefficient over √(3kT/m), with the density-of-states mass. It leaves out capture through excited or hydrogen-like states, other vibrations, Auger capture and light, so a real one can be far larger. The carrier is taken to be in its band, though many oxides trap holes by themselves. A host's atom between the sites, with an empty site beside it, has sometimes just swung aside by about 1 Å, with its bonds whole. A small v is a vacancy.", "notes_with_values_in_HSE06_unless_they_name_another_method": ["In this host HSE06 traps a hole with no defect, about 0.35 eV from its band's edge. So a defect binds one only by as much as its level is deeper than that.", "Some of these results are doubtful; see the notes after them."], "band_gap_eV": {"HSE06": 5.62, "DD-r²SCAN": 6.33, "HISS": 6.49, "r²SCAN": 4.47}, "level_above_valence_band_eV": {"HSE06": 0.62, "DD-r²SCAN": 0.99, "HISS": 1.05, "r²SCAN": 0.03}, "distance_between_the_minima_u½Å": {"HSE06": 2.89, "DD-r²SCAN": 2.89, "HISS": 2.94, "r²SCAN": 2.54}, "longest_move_of_an_atom_Å": {"HSE06": 0.23, "DD-r²SCAN": 0.23, "HISS": 0.24, "r²SCAN": 0.2}, "part_of_each_relaxation_energy_from_ions_beyond_the_cell_eV": 0.29, "states": [{"charge": 1, "net_spin_μB": 1, "structure_in_HSE06": "One La lies on a 7-fold site of Zr, with 8 O at 2.29 to 2.88 Å. One Ta lies on a 7-fold site of Hf, with 7 O at 1.93 to 2.24 Å. Those two atoms are 3.52 Å apart.", "relaxation_is_a_rough_one_from_an_extended_curve_in": "HSE06, DD-r²SCAN and r²SCAN", "relaxation_energy_eV": {"HSE06": 1.1, "DD-r²SCAN": 1.2, "HISS": 1.32, "r²SCAN": 0.99}, "phonon_energy_meV": {"HSE06": 32, "DD-r²SCAN": 33, "HISS": 35, "r²SCAN": 26}, "Huang_Rhys_factor": {"HSE06": 29.0, "DD-r²SCAN": 31.0, "HISS": 33.0, "r²SCAN": 31.0}}, {"charge": 0, "net_spin_μB": 0, "structure_in_HSE06": "One La lies on a 7-fold site of Zr, with 8 O at 2.21 to 2.91 Å. One Ta lies on a 7-fold site of Hf, with 7 O at 1.93 to 2.25 Å. Those two atoms are 3.51 Å apart.", "relaxation_energy_eV": {"HSE06": 1.57, "DD-r²SCAN": 1.62, "HISS": 1.74, "r²SCAN": 1.2}, "phonon_energy_meV": {"HSE06": 35, "DD-r²SCAN": 36, "HISS": 36, "r²SCAN": 34}, "Huang_Rhys_factor": {"HSE06": 40.0, "DD-r²SCAN": 41.0, "HISS": 43.0, "r²SCAN": 30.0}}], "electron_capture": {"reaction": "La_Zr–Ta_Hf(+1) + e⁻ → La_Zr–Ta_Hf(0)", "centre": "attractive", "energy_released_eV": {"HSE06": 5.0, "DD-r²SCAN": 5.34, "HISS": 5.44, "r²SCAN": 4.43}, "Marcus's_barrier_eV": {"HSE06": "over 2.5", "DD-r²SCAN": "over 2.5", "HISS": "over 2.5", "r²SCAN": "over 2.5"}, "emitted_light_eV": {"HSE06": 3.43, "DD-r²SCAN": 3.72, "HISS": 3.7, "r²SCAN": 3.24}, "its_width_at_0_K_eV": {"HSE06": 0.66, "DD-r²SCAN": 0.67, "HISS": 0.69, "r²SCAN": 0.61}, "doubts_on_the_cross_section": "In HSE06 the capture releases over three times its relaxation energy, where one vibration gives far too little, and other routes usually take over. An attractive centre often captures much faster through its hydrogen-like states.", "direct_multiphonon_cross_section_at_300_K_cm²": {"HSE06": "under 1e-24", "DD-r²SCAN": "under 1e-24", "HISS": "under 1e-24", "r²SCAN": "under 1e-24"}, "in_HSE06": {"coupling_eV_per_u½Å": 0.011, "coupling_taken_at": "La_Zr–Ta_Hf(+1)", "Sommerfeld_factor_at_300_K": 9.2}}, "hole_capture": {"reaction": "La_Zr–Ta_Hf(0) + h⁺ → La_Zr–Ta_Hf(+1)", "centre": "neutral", "energy_released_eV": {"HSE06": 0.62, "DD-r²SCAN": 0.99, "HISS": 1.05, "r²SCAN": 0.03}, "barrier_rests_on_an_extended_curve_in": "HSE06, DD-r²SCAN and r²SCAN", "barrier_on_the_curves_eV": {"HSE06": 0.07, "DD-r²SCAN": 0.01, "HISS": 0.02}, "Marcus's_barrier_eV": {"HSE06": 0.1, "DD-r²SCAN": 0.03, "HISS": 0.04, "r²SCAN": 0.26}, "absorbed_light_that_frees_the_carrier_eV": {"HSE06": 2.19, "DD-r²SCAN": 2.61, "HISS": 2.79, "r²SCAN": 1.23}, "doubts_on_the_cross_section": "A value over 1.7e-14 cm² passes what s-wave scattering allows at 300 K, so it only shows that the capture is very fast.", "direct_multiphonon_cross_section_at_300_K_cm²": {"HSE06": 2.3e-15, "DD-r²SCAN": 1.8e-14, "HISS": 1.4e-14, "r²SCAN": 2e-18}, "its_range_among_the_hybrids_in_decades": 0.9, "in_HSE06": {"coupling_eV_per_u½Å": 0.031, "coupling_taken_at": "La_Zr–Ta_Hf(+1)", "Sommerfeld_factor_at_300_K": 1.0, "coefficient_at_300_K_cm³_per_s": 1.7e-08, "cross_section_cm²": {"150 K": 1.7e-15, "450 K": 2.8e-15}, "its_activation_energy_near_300_K_eV": 0.01}}, "agreement_between_methods": {"the_level_lies": {"in the gap's lower half": "HSE06, DD-r²SCAN, HISS and r²SCAN"}, "the_lower_barrier_on_the_curves_is": {"the hole's": "HSE06, DD-r²SCAN, HISS and r²SCAN"}, "the_electron's_capture_is": {"inverted": "HSE06, DD-r²SCAN, HISS and r²SCAN"}, "the_hole's_capture_is": {"not inverted": "HSE06, DD-r²SCAN, HISS and r²SCAN"}, "range_of_λ_among_the_hybrids_as_percent_of_its_mean": 13}, "atoms_in_HSE06": {"orbital_that_takes_the_carrier": "By Löwdin's projections at x = 0.5 and one k-point, which can make like atoms differ, it has 42% on O9 (mostly p), 30% on O13 (mostly p) and 6% on La1 (mostly d), and 8% on the half of the atoms that is furthest from the defect.", "bonds_and_near_distances_that_change_most_Å_from_+1_to_0": ["O9–O13 2.07 → 2.40", "O13–Hf2 2.197 → 2.072", "O9–La1 2.318 → 2.214", "Hf1–O14 2.153 → 2.244", "Zr1–O15 2.049 → 2.131", "Hf1–O9 2.087 → 2.012", "Zr1–O9 2.120 → 2.049"], "columns": "atom | place at x = 0, in Å from the defect's middle | move to x = 1, in Å | moments at x = 0 and 1, in μB | Bader charges likewise", "nearest_atoms": ["La1 | 1.21 -0.06 -1.27 | -0.01 0.04 0.01 | 0.05 0.00 | 2.21 2.19", "Ta1 | -1.21 0.06 1.27 | -0.01 0.01 0.00 | 0.00 0.00 | 3.10 3.10", "O1 | -2.09 -1.50 0.57 | 0.00 0.01 0.00 | 0.00 0.00 | -1.32 -1.33", "O2 | 0.43 -0.94 0.83 | -0.01 0.01 0.01 | 0.00 0.00 | -1.33 -1.33", "O3 | -0.27 1.38 0.07 | -0.03 0.03 0.03 | 0.01 0.00 | -1.33 -1.33", "O4 | -2.54 1.04 2.47 | 0.00 0.00 -0.01 | 0.00 0.00 | -1.36 -1.36", "O5 | -0.78 -0.85 3.08 | -0.01 0.00 0.01 | 0.00 0.00 | -1.34 -1.34", "O6 | 0.04 1.43 2.51 | 0.00 -0.01 0.01 | 0.00 0.00 | -1.37 -1.37", "O7 | -2.78 1.03 0.00 | -0.01 0.00 -0.01 | 0.00 0.00 | -1.37 -1.37", "O8 | 2.57 1.20 0.07 | 0.01 0.01 0.02 | 0.00 0.00 | -1.38 -1.38", "O9 | 2.00 -2.08 -2.10 | 0.04 0.22 -0.07 | 0.49 0.00 | -1.04 -1.35", "O10 | -0.77 -1.02 -2.12 | -0.02 0.01 0.00 | 0.00 0.00 | -1.35 -1.35", "O11 | -0.04 1.52 -2.62 | -0.01 0.02 -0.01 | 0.00 0.00 | -1.39 -1.39", "O12 | 2.79 1.18 -2.64 | 0.02 0.03 0.00 | 0.00 0.00 | -1.38 -1.38", "Zr1 | 3.86 -2.65 -1.25 | -0.12 -0.03 -0.11 | 0.00 0.00 | 2.74 2.74", "Hf1 | 1.38 -2.69 -4.00 | 0.06 0.01 0.09 | 0.00 0.00 | 2.76 2.77", "O13 | 2.67 -3.99 -2.56 | 0.01 -0.15 -0.06 | 0.38 0.00 | -1.14 -1.38", "Hf2 | 4.11 -5.00 -3.88 | -0.03 0.00 0.00 | 0.02 0.00 | 2.78 2.77", "O14 | -0.17 -3.64 -5.15 | 0.00 -0.01 0.02 | 0.00 0.00 | -1.39 -1.39", "O15 | 5.13 -3.66 0.00 | -0.03 0.02 -0.03 | 0.00 0.00 | -1.38 -1.39"]}, "curves_in_HSE06": {"columns": "x | Q in u½Å | the cell's energy in eV above its own minimum, of La_Zr–Ta_Hf(+1) | of La_Zr–Ta_Hf(0). Brackets mark a point that the curve leaves out, as one charge's electrons are changing their state there or before it, and a dash one that wasn't obtained.", "points": ["-1.41 | -4.07 | 2.613 | (7.817)", "-1.06 | -3.07 | 1.418 | 5.820", "-0.72 | -2.08 | 0.620 | 3.996", "-0.38 | -1.10 | 0.163 | 2.517", "0.00 | 0.00 | 0.000 | 1.289", "0.25 | 0.72 | 0.062 | 0.714", "0.50 | 1.45 | 0.234 | 0.313", "0.75 | 2.17 | 0.478 | 0.077", "1.00 | 2.89 | (0.701) | 0.000", "1.34 | 3.86 | (0.826) | 0.136", "1.70 | 4.93 | (1.262) | 0.597", "2.08 | 6.02 | (2.035) | 1.399", "2.48 | 7.17 | (3.204) | 2.600"]}, "host_crystal": {"primitive_cell_Å": ["0.0000 5.0511 0.0000", "-0.0077 0.0000 5.0781", "5.2654 0.0000 -0.0080"], "supercell_matrix": [[-2, 1, -1], [1, -2, -1], [-1, -2, 1]], "nearest_image_Å": 12.5, "means_over_directions_in_r²SCAN": {"optical_permittivity": 4.88, "static_permittivity": 23.6, "mean_longitudinal_optical_phonon_meV": 83}, "masses_of_one_band_and_valley_in_HSE06": {"electron": {"density_of_states": 1.8, "harmonic_mean": 1.8}, "hole": {"density_of_states": 2.5, "harmonic_mean": 1.7}}}, "notes_on_the_results": {"notes_with_values_in_HSE06_unless_they_name_another_method": ["The search for starts, in HSE06 or r²SCAN, met a state well under its own lowest La_Zr–Ta_Hf(+1), at this charge or another, in which the host had rearranged further or another defect had formed. That state wasn't taken as a start.", "This La_Zr–Ta_Hf(0) lies 0.03 eV above the lowest that was found at that charge. The level between the two charges' lowest states is at 0.59 eV from the valence band's edge.", "With no defect, this host traps two holes in HSE06 as an O–O bond, and this level is little deeper than that, if at all. "]}, "run_times": ["HSE06 relaxation and search for lower electronic states in our DFT code, 3 runs (144 atoms): 31 to 51 s each on one H100.", "HSE06 in our DFT code: both charges' relaxations, the points of both curves, and the searches for lower electronic states (144 atoms): 244 s on one H100.", "HSE06 relaxation of the perfect supercell, and band edges in the primitive cell, in our DFT code (144 atoms): 24 s on one H200.", "HSE06 electron–phonon couplings with the band edges in our DFT code (144 atoms): 102 s on one H100.", "DD-r²SCAN in our DFT code: both charges' relaxations, the points of both curves, and the searches for lower electronic states (144 atoms): 263 s on one H100.", "DD-r²SCAN relaxation of the perfect supercell, and band edges in the primitive cell, in our DFT code (144 atoms): 24 s on one H200.", "HISS in our DFT code: both charges' relaxations, the points of both curves, and the searches for lower electronic states (144 atoms): 291 s on one H100.", "HISS relaxation of the perfect supercell, and band edges in the primitive cell, in our DFT code (144 atoms): 34 s on one H200.", "r²SCAN in our DFT code: both charges' relaxations, the points of both curves, and the searches for lower electronic states (144 atoms): 911 s on 32 vCPUs (Intel Xeon 6975P-C).", "r²SCAN relaxation of the perfect supercell, and band edges in the primitive cell, in our DFT code (144 atoms): 17 s on 32 vCPUs (AMD EPYC)."]}